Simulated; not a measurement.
{"formula": "C18H15NO4", "space_group": "P-1", "property": "electric field gradients and quadrupole couplings", "method": {"name": "r²SCAN+rVV10", "program": "dft", "known_error": "In our tests on 74 crystals, 83 quadrupole couplings of various elements lay typically 10% from the measured ones, and within 25% four times in five, though small ones can be far off."}, "notes": ["The gradients are for atoms at rest. Vzz is the tensor's principal value of largest size. A coupling is the size of eQVzz/h, for the isotope's tabulated quadrupole moment Q (Stone, IAEA, INDC(NDS)-0833, 2021). A site's number counts its element's sites in the structure's order.", "Our tests had no ²H, and no ¹⁴N in a molecule. Where water or a CH₃, NH₃ or NH₄ group turns, a measured coupling is an average, and can be far smaller.", "The remaining notes are on the crystal's structure and ground state.", "In a crystal of molecules, the gap in r²SCAN+rVV10 was typically 35 to 45% narrower than by G₀W₀ in our tests."], "structure": {"cell": {"a": 5.643, "b": 7.952, "c": 15.499, "alpha": 101.34, "beta": 96.04, "gamma": 91.63}, "sites": [["C", "2i", -0.0022, 0.2397, 0.2006], ["C", "2i", 0.0173, 0.6868, 0.1313], ["C", "2i", 0.0317, 0.9142, 0.3683], ["C", "2i", 0.0447, 0.1891, 0.7122], ["C", "2i", 0.061, 0.6082, 0.6442], ["C", "2i", 0.0758, 0.3621, 0.2767], ["C", "2i", 0.091, 0.7992, 0.2163], ["C", "2i", 0.1246, 0.2114, 0.1272], ["C", "2i", 0.1761, 0.6938, 0.0651], ["C", "2i", 0.249, 0.0117, 0.3793], ["C", "2i", 0.2887, 0.4558, 0.2773], ["C", "2i", 0.3068, 0.8959, 0.2295], ["C", "2i", 0.3364, 0.3085, 0.1289], ["C", "2i", 0.381, 0.7928, 0.0836], ["C", "2i", 0.3893, 0.0026, 0.3105], ["C", "2i", 0.4182, 0.4302, 0.2052], ["C", "2i", 0.4393, 0.186, 0.979], ["C", "2i", 0.5044, 0.2315, 0.4725], ["H", "2i", 0.0076, 0.6932, 0.5987], ["H", "2i", 0.0313, 0.4761, 0.6069], ["H", "2i", 0.0724, 0.0765, 0.5762], ["H", "2i", 0.0576, 0.1159, 0.0697], ["H", "2i", 0.1278, 0.6163, -0.0004], ["H", "2i", 0.1669, 0.837, 0.8033], ["H", "2i", 0.2121, 0.2642, 0.7225], ["H", "2i", 0.2519, 0.6322, 0.6646], ["H", "2i", 0.3515, 0.5551, 0.3346], ["H", "2i", 0.3305, 0.8352, 0.5363], ["H", "2i", 0.3877, 0.6135, 0.9313], ["H", "2i", 0.4186, 0.4942, 0.7945], ["H", "2i", 0.4443, 0.9231, 0.6839], ["H", "2i", 0.4797, 0.3184, 0.4261], ["H", "2i", 0.4879, 0.6971, 0.4598], ["O", "2i", 0.1678, 0.4074, 0.8825], ["O", "2i", 0.2786, 0.0746, 0.9568], ["O", "2i", 0.3043, 0.1129, 0.4606], ["O", "2i", 0.45, 0.8915, 0.1641], ["N", "2i", 0.4738, 0.2976, 0.058]], "relaxed_in": "r²SCAN+rVV10", "starting_structure": "a measured one from the Crystallography Open Database"}, "values": {"sites": {"C1": {"Vzz_1e21_V_per_m2": 2.91, "asymmetry": 0.09}, "C2": {"Vzz_1e21_V_per_m2": 4.09, "asymmetry": 0.32}, "C3": {"Vzz_1e21_V_per_m2": 2.03, "asymmetry": 0.46}, "C4": {"Vzz_1e21_V_per_m2": 3.31, "asymmetry": 0.12}, "C5": {"Vzz_1e21_V_per_m2": 0.49, "asymmetry": 0.6}, "C6": {"Vzz_1e21_V_per_m2": 2.47, "asymmetry": 0.5}, "C7": {"Vzz_1e21_V_per_m2": 1.65, "asymmetry": 0.27}, "C8": {"Vzz_1e21_V_per_m2": 2.87, "asymmetry": 0.46}, "C9": {"Vzz_1e21_V_per_m2": 2.16, "asymmetry": 0.22}, "C10": {"Vzz_1e21_V_per_m2": -3.62, "asymmetry": 0.05}, "C11": {"Vzz_1e21_V_per_m2": 2.39, "asymmetry": 0.44}, "C12": {"Vzz_1e21_V_per_m2": -3.77, "asymmetry": 0.3}, "C13": {"Vzz_1e21_V_per_m2": -3.09, "asymmetry": 0.07}, "C14": {"Vzz_1e21_V_per_m2": -3.73, "asymmetry": 0.21}, "C15": {"Vzz_1e21_V_per_m2": 1.21, "asymmetry": 0.22}, "C16": {"Vzz_1e21_V_per_m2": 2.44, "asymmetry": 0.25}, "C17": {"Vzz_1e21_V_per_m2": 2.67, "asymmetry": 0.51}, "C18": {"Vzz_1e21_V_per_m2": 4.5, "asymmetry": 0.03}, "H1": {"Vzz_1e21_V_per_m2": 2.76, "asymmetry": 0.02, "isotope": "2H", "quadrupole_coupling_size_MHz": 0.191, "highest_NQR_line_MHz": 0.144}, "H2": {"Vzz_1e21_V_per_m2": 2.78, "asymmetry": 0.03, "isotope": "2H", "quadrupole_coupling_size_MHz": 0.192, "highest_NQR_line_MHz": 0.146}, "H3": {"Vzz_1e21_V_per_m2": 2.82, "asymmetry": 0.08, "isotope": "2H", "quadrupole_coupling_size_MHz": 0.195, "highest_NQR_line_MHz": 0.15}, "H4": {"Vzz_1e21_V_per_m2": 2.85, "asymmetry": 0.03, "isotope": "2H", "quadrupole_coupling_size_MHz": 0.197, "highest_NQR_line_MHz": 0.149}, "H5": {"Vzz_1e21_V_per_m2": 2.74, "asymmetry": 0.12, "isotope": "2H", "quadrupole_coupling_size_MHz": 0.189, "highest_NQR_line_MHz": 0.148}, "H6": {"Vzz_1e21_V_per_m2": 2.82, "asymmetry": 0.06, "isotope": "2H", "quadrupole_coupling_size_MHz": 0.195, "highest_NQR_line_MHz": 0.149}, "H7": {"Vzz_1e21_V_per_m2": 2.9, "asymmetry": 0.04, "isotope": "2H", "quadrupole_coupling_size_MHz": 0.201, "highest_NQR_line_MHz": 0.152}, "H8": {"Vzz_1e21_V_per_m2": 2.79, "asymmetry": 0.03, "isotope": "2H", "quadrupole_coupling_size_MHz": 0.193, "highest_NQR_line_MHz": 0.146}, "H9": {"Vzz_1e21_V_per_m2": 2.93, "asymmetry": 0.07, "isotope": "2H", "quadrupole_coupling_size_MHz": 0.203, "highest_NQR_line_MHz": 0.156}, "H10": {"Vzz_1e21_V_per_m2": 2.7, "asymmetry": 0.08, "isotope": "2H", "quadrupole_coupling_size_MHz": 0.187, "highest_NQR_line_MHz": 0.144}, "H11": {"Vzz_1e21_V_per_m2": 3.21, "asymmetry": 0.22, "isotope": "2H", "quadrupole_coupling_size_MHz": 0.222, "highest_NQR_line_MHz": 0.179}, "H12": {"Vzz_1e21_V_per_m2": 2.76, "asymmetry": 0.09, "isotope": "2H", "quadrupole_coupling_size_MHz": 0.19, "highest_NQR_line_MHz": 0.147}, "H13": {"Vzz_1e21_V_per_m2": 2.92, "asymmetry": 0.1, "isotope": "2H", "quadrupole_coupling_size_MHz": 0.202, "highest_NQR_line_MHz": 0.156}, "H14": {"Vzz_1e21_V_per_m2": 2.68, "asymmetry": 0.08, "isotope": "2H", "quadrupole_coupling_size_MHz": 0.185, "highest_NQR_line_MHz": 0.142}, "H15": {"Vzz_1e21_V_per_m2": 2.82, "asymmetry": 0.09, "isotope": "2H", "quadrupole_coupling_size_MHz": 0.195, "highest_NQR_line_MHz": 0.151}, "O1": {"Vzz_1e21_V_per_m2": -15.7, "asymmetry": 0.21, "isotope": "17O", "quadrupole_coupling_size_MHz": 9.7, "highest_NQR_line_MHz": 2.88}, "O2": {"Vzz_1e21_V_per_m2": -15.5, "asymmetry": 0.16, "isotope": "17O", "quadrupole_coupling_size_MHz": 9.6, "highest_NQR_line_MHz": 2.87}, "O3": {"Vzz_1e21_V_per_m2": 17.2, "asymmetry": 0.7, "isotope": "17O", "quadrupole_coupling_size_MHz": 10.6, "highest_NQR_line_MHz": 2.96}, "O4": {"Vzz_1e21_V_per_m2": 15.5, "asymmetry": 0.17, "isotope": "17O", "quadrupole_coupling_size_MHz": 9.57, "highest_NQR_line_MHz": 2.86}, "N": {"Vzz_1e21_V_per_m2": -6.81, "asymmetry": 0.34, "Vzz_axis": "at 90° to the line to its nearest atom, an H", "isotope": "14N", "quadrupole_coupling_size_MHz": 3.37, "highest_NQR_line_MHz": 2.81}}}, "ground_state": {"method": "r²SCAN+rVV10", "program": "dft", "energy_above_hull_meV_per_atom": 211, "magnetic_order": "none"}, "notes_on_the_results": {"notes": ["By Löwdin's projections, N's p orbital along the axis of Vzz holds 1.57 electrons, and the two across it 1.24 each on average. These counts move charge from anions to cations, so they compare only between sites with like neighbours, and to about 0.03 electron. In our tests such counts followed large changes of a gradient, but not always those of about 10%."]}, "run_times": {"this_property": ["r²SCAN+rVV10 single point with electric field gradients (76 atoms, 60 k-points): 26 s on 16 vCPUs (AMD EPYC).", "r²SCAN+rVV10 single point (76 atoms, 60 k-points): 72 s on 16 vCPUs (Intel Xeon).", "Together these used 26 vCPU-minutes."]}}